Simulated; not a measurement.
{"formula": "Ce2OS2", "space_group": "Pnma", "property": "refractive index and optical absorption", "method": {"name": "r²SCAN by independent particles, moved to HSE06's gap, without excitons, local fields, phonons or spin–orbit coupling", "program": "dft", "known_error": "We have no test on magnets, and in our tests on 54 other crystals with direct gaps over 1.2 eV, it missed the refractive index measured below the gap by 3% on average."}, "notes": ["Spin–orbit coupling, which is left out, splits a partly filled f shell, and may change the gap and this spectrum markedly.", "The onsets share the error of HSE06's gap. We have no test on such magnets, and in our tests on 44 magnetic insulators of 3d metals HSE06 missed the measured gap by 0.7 eV on average.", "The remaining notes are on the crystal's structure and ground state.", "r²SCAN leaves the 4f electron of trivalent Ce at the Fermi level, which can make an insulator a metal. A partly filled 4f shell has several states in r²SCAN, and a calculation can end in one that is up to 0.1 eV per atom above the lowest.", "Beside the open 4f shell of trivalent Ce, Eu or Yb, the gap in r²SCAN usually opens at the 4f levels, and was 4 to 8 times too narrow in our tests on five oxides.", "r²SCAN can choose the wrong magnetic order, or give one to a crystal that really has none."], "caution": "Some of these results are doubtful; see the notes after them.", "structure": {"cell": {"a": 15.901, "b": 4.02, "c": 7.056}, "sites": [["Ce", "4c", 0.0402, 0.25, 0.2075], ["Ce", "4c", 0.1706, 0.25, 0.756], ["O", "4c", 0.033, 0.25, 0.8674], ["S", "4c", 0.3251, 0.25, 0.5423], ["S", "4c", 0.3955, 0.25, 0.0129]], "relaxed_in": "r²SCAN", "starting_structure": "a guess, made by putting other elements into another crystal's structure, and relaxing or resizing it with learned potentials"}, "values": {"refractive_index_at_long_wavelengths": 2.24, "electronic_permittivity": 5.03, "refractive_index_at_589_nm": 2.35, "refractive_index_at_589_nm_by_polarisation": {"along a": 2.27, "along b": 2.36, "along c": 2.42}, "birefringence_at_long_wavelengths": 0.106, "birefringence_at_589_nm": 0.144, "abbe_number": null, "onset_of_direct_absorption_at_1_per_μm_eV": 2.47, "onset_above_band_gap_eV": 0.03, "onset_of_direct_absorption_at_10_per_μm_eV": 2.94, "direct_absorption_at_589_nm_per_μm": 0, "efficiency_of_an_ideal_solar_cell_0.5_μm_thick_by_direct_absorption_percent": 12.7}, "ground_state": {"method": "r²SCAN", "program": "dft", "energy_above_hull_meV_per_atom": 0, "magnetic_order": "ferromagnetic", "kind_of_order_is_decided_in_this_method": false}, "notes_on_the_results": {"notes": ["Every transition is moved up by 2.09 eV, which makes the least direct gap 2.43 eV, as in HSE06. That is also its band gap.", "The transition across r²SCAN's least direct gap, at Γ, is weak: its Kane energy 2|p|²/m is 0.03 eV, as a mean over polarisations (0.02 along a, 0.00 along b and 0.06 along c). That is summed over the 2 transitions within about 0.03 eV of the lowest. The first transition at that point whose mean Kane energy is 1 eV or more lies 2.55 eV higher.", "Some polarisation reaches 1 per μm at 2.45 eV, and at 2.60 eV all of them do, a spread of 0.15 eV. By axis, it is first reached at 2.46 eV along a, 2.60 eV along b and 2.45 eV along c.", "Up to 9 eV, the mean ε₂, smoothed by 0.1 eV, has peaks of 1.3 at 3.0 eV and 6.2 at 6.6 eV.", "The mean index rises by 0.1586 from 656 to 486 nm, for an Abbe number of 8.5, which doesn't count, since the crystal absorbs at or near those wavelengths.", "Sunlight (AM1.5G) offers 7.1 mA/cm² above the band gap of 2.43 eV, of which a film 500 nm thick on a mirror, with no reflection at its front, absorbs 6.5. With only the radiative loss of a perfect absorber with that gap, a film's efficiency would be 12.7%. That is as uncertain as the absorption near the edge.", "The shift exceeds the gap that it corrects, so the strength of the absorption near the edge is uncertain. Where that absorption is strong, the index is uncertain too, even at long wavelengths. In a magnet one shift for all transitions is crude, and those within an ion's own shell, which colour many such crystals, are missing. r²SCAN misplaces the f levels of Ce, so the transitions from or to them are unreliable.", "The remaining notes are on the crystal's structure and ground state.", "The magnetic order is undecided, since the lowest states are too close to rank with confidence.", "The gap depends on the order: in r²SCAN and on the same k-points, another state, with opposed spins and no net moment, has a gap that is 0.17 eV wider."]}, "run_times": {"this_property": ["HSE06 single point with band energies, with its SCF unconverged, 2 runs (20 atoms, 20 k-points, bands at 6 k-points, spin-polarised): 4.7 to 6.1 min each on 16 vCPUs (Intel Xeon).", "PBEsol+U single point, 2 runs (20 atoms, 8 k-points, spin-polarised): 63 to 97 s each on 4 vCPUs (Intel Xeon).", "PBEsol+U search for the lowest filling of the orbitals (20 atoms, 8 k-points, spin-polarised, light settings): 2.9 min on 4 vCPUs (Intel Xeon).", "HSE06 single point with band energies (20 atoms, 20 k-points, bands at 6 k-points, spin-polarised): 17 min on 16 vCPUs (Intel Xeon).", "r²SCAN single point with independent-particle optics, 2 runs (20 atoms, 96 k-points, spin-polarised): 4.3 min (1 k-point for the optics, 121 empty bands) and 13 min (180 empty bands, k·p interpolation between the k-points) on 16 vCPUs.", "Together these used 13 vCPU-hours."]}}